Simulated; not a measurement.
{"formula": "BaO", "space_group": "Fm-3m", "property": "the elastic constants, and the bulk, shear and Young's moduli, in a hybrid", "method": {"name": "small strains in a hybrid, starting from the crystal as relaxed in r²SCAN0", "program": "dft", "run_in": "r²SCAN0", "as_run": ["The DFT code strained the relaxed crystal in r²SCAN0. Its stresses are corrected for a coarse k-mesh by runs of r²SCAN."], "in_general": "The crystal is strained slightly along each independent direction, in the hybrid that relaxed it and its own magnetic order. Each cell's atoms are relaxed on a coarse k-mesh, and r²SCAN's change of stress on a fine one corrects for that, except in a magnetic or correlated insulator, or where a strain nearly closes r²SCAN's gap. The moduli are Hill's means at 0 K. The DFT code relaxes the crystal and each strained cell's atoms, and gives the stresses. Our own scripts combine them and fit the constants."}, "notes": ["The DFT code strained the relaxed crystal in r²SCAN0. Its stresses are corrected for a coarse k-mesh by runs of r²SCAN."], "structure": {"cell": {"a": 5.521}, "sites": [["Ba", "4a", 0, 0, 0], ["O", "4b", 0.5, 0.5, 0.5]], "relaxed_in": "r²SCAN0", "starting_structure": "a measured one from the Crystallography Open Database"}, "values": {"bulk_modulus_in_GPa": 80, "shear_modulus_in_GPa": 39, "Young's_modulus_in_GPa": 100}, "notes_on_the_results": {"notes": ["Elastic constants in GPa (atoms relaxed under strains of about 1%): C₁₁ = 137, C₁₂ = 50.9, C₄₄ = 36.1.", "A polycrystal, by Hill's mean: bulk modulus 79.6 GPa, shear modulus 38.7 GPa, Young's modulus 100 GPa, Poisson's ratio 0.29.", "Held at the hybrid's lattice and not its own, and with its atoms relaxed, r²SCAN gives a bulk modulus of 80.3 GPa and a shear modulus of 38.1 GPa."]}, "run_times": {"this_calculation": ["r²SCAN relaxation in a fixed cell for the elastic constants, 3 runs (2 atoms, 432 k-points, 1 step): 3 to 5 s each on 4 vCPUs (AMD EPYC), summing to 13 s.", "r²SCAN0 relaxation in a fixed cell for the elastic constants, 2 runs (2 atoms, 5×5×5 k-mesh, 1 step): 9 s each on 16 vCPUs (AMD EPYC).", "r²SCAN single point for the elastic constants, 4 runs (2 atoms): from 2 s (5×5×5 k-mesh) to 3 s (432 k-points) on 4 vCPUs (AMD EPYC), summing to 10 s.", "Together these used 6.3 vCPU-minutes."]}}